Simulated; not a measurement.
{"formula": "Ti6Ir5Cu", "space_group": "Immm", "property": "electric field gradients and quadrupole couplings", "method": {"name": "r²SCAN", "program": "dft", "known_error": "These runs use's own PAW data, which differ from the ground state's."}, "notes": ["The gradients are for atoms at rest. Vzz is the tensor's principal value of largest size. A coupling is the size of eQVzz/h, for the isotope's tabulated quadrupole moment Q (Stone, IAEA, INDC(NDS)-0833, 2021). A site's number counts its element's sites in the structure's order.", "Spin–orbit coupling is left out, which can move the gradients at and beside Ir. In our tests it moved some heavy elements' by next to nothing, and Bi's in Bi₂Se₃ by over half."], "caution": "Some of these results are doubtful; see the notes after them.", "structure": {"cell": {"a": 4.177, "b": 6.764, "c": 12.531}, "sites": [["Ti", "4g", 0, 0.2534, 0], ["Ti", "8l", 0, 0.2487, 0.3341], ["Ir", "2b", 0, 0.5, 0.5], ["Ir", "4i", 0, 0, 0.1678], ["Ir", "4j", 0.5, 0, 0.3357], ["Cu", "2c", 0.5, 0.5, 0]], "relaxed_in": "r²SCAN", "starting_structure": "a guess, made by putting other elements into a known structure and scaling its cell"}, "values": {"sites": {"Ti1": {"Vzz_1e21_V_per_m2": -1.24, "asymmetry": 0.73, "isotope": "49Ti", "quadrupole_coupling_size_MHz": 7.4, "highest_NQR_line_MHz": 1.5}, "Ti2": {"Vzz_1e21_V_per_m2": 1.32, "asymmetry": 0.02, "isotope": "49Ti", "quadrupole_coupling_size_MHz": 7.88, "highest_NQR_line_MHz": 1.69}, "Ir1": {"Vzz_1e21_V_per_m2": -5.99, "asymmetry": 0.03, "Vzz_axis": "along b", "isotope": "191Ir", "quadrupole_coupling_size_MHz": 118, "highest_NQR_line_MHz": 59.1}, "Ir2": {"Vzz_1e21_V_per_m2": 9.93, "asymmetry": 0.01, "Vzz_axis": "along b", "isotope": "191Ir", "quadrupole_coupling_size_MHz": 196, "highest_NQR_line_MHz": 98.0}, "Ir3": {"Vzz_1e21_V_per_m2": 9.48, "asymmetry": 0.09, "Vzz_axis": "along b", "isotope": "191Ir", "quadrupole_coupling_size_MHz": 187, "highest_NQR_line_MHz": 93.7}, "Cu": {"Vzz_1e21_V_per_m2": 4.31, "asymmetry": 0.06, "isotope": "63Cu", "quadrupole_coupling_size_MHz": 22.9, "highest_NQR_line_MHz": 11.5}}}, "ground_state": {"method": "r²SCAN", "program": "dft", "energy_above_hull_meV_per_atom": 28, "magnetic_order": "none"}, "notes_on_the_results": {"notes": ["By Löwdin's projections in the DFT code, Ir1's d orbitals hold 7.97 electrons, and dxy + dx²−y² − (dxz + dyz)/2 − dz² is 0.00, with z along the axis of Vzz; Ir2's d orbitals hold 8.02 electrons, and dxy + dx²−y² − (dxz + dyz)/2 − dz² is −0.08, with z along the axis of Vzz; Ir3's d orbitals hold 8.01 electrons, and dxy + dx²−y² − (dxz + dyz)/2 − dz² is −0.10, with z along the axis of Vzz. These counts move charge from anions to cations, so they compare only between sites with like neighbours, and to about 0.03 electron. A positive imbalance makes Vzz more positive, but uneven p orbitals, which aren't counted, often outweigh it.", "The gradient at Ir1, Ir2 and Ir3 is less sure than the known error says.", "At Ti1, Ti2 and Cu, a coarser mesh of k-points may change the gradient by up to a quarter, or by 0.04 × 10²¹ V/m² where it is small."]}, "run_times": {"this_property": ["r²SCAN single point with electric field gradients (12 atoms, 1,080 k-points): 2.8 min on 4 vCPUs (Intel Xeon).", "r²SCAN single point with electric field gradients on a coarser k-mesh as a check (12 atoms, 480 k-points): 34 s on 4 vCPUs (Intel Xeon).", "r²SCAN single point (12 atoms, 480 k-points): 38 s on 4 vCPUs (AMD EPYC).", "Together these used 16 vCPU-minutes."]}}